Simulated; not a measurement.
{"step": "Al(Me-amd)Cl2* → AlCl2* + Me-amd*", "abbreviations": {"Me-amd": "N,N'-dimethylacetamidinate, C4H9N2"}, "face": "RhAl(110)", "about": "Part of a network of reactions for the thermal atomic layer deposition of RhAl on itself. The slab was cut from the crystal at rev-vdW-DF2's lattice (a = 2.990 Å), and is 6.4 Å thick, with its lowest 50% of atoms held and Al and Rh outermost. In rev-vdW-DF2 it had the lowest surface energy of 8 endings of 5 low-index faces that aren't polar, each in its smallest cell, at chemical potentials midway between those of the film's equilibria with its two neighbouring solids. In rev-vdW-DF2's tests of this slab with Cl, CO and an adatom, a finer k-mesh than the energies' moved an energy of adsorption by up to 0.04 eV (2.3%), a wider cell (where the site was the same) by 0.009 eV (0.5%), and more held layers by 0.06 eV (3.7%), where the percentages are of those energies' mean size.", "method": "Plane-wave PAW DFT in our DFT code. rev-vdW-DF2 made the structures and vibrations, from starts that learned potentials proposed, and r²SCAN+rVV10, optB88-vdW and RPBE are single points on those structures. optB88-vdW is close kin to rev-vdW-DF2, so their agreement shows little, and RPBE has no dispersion, so it binds large fragments too weakly. A star marks what is adsorbed. Each fragment is alone in its cell on a clean face, where a film that grows is crowded and rough. Energies are electronic, with no zero-point energy unless they say so. The slab is Al32Rh32, with its lowest 32 atoms held, in a cell of 1.01 nm² by 25 Å, with a dipole correction. Its k-mesh is 2×2 shifted for structures and 3×3 for energies, which are extrapolated from a Gaussian smearing of 0.2 eV. Each energy had a search for lower electronic states. rev-vdW-DF2's also tested for a magnet, and the other methods have spin only where it found one. Wavenumbers are with the slab held still, so by the reduced mass the stretch of a bond to one of its atoms is too low, by up to about half where that atom is much the lighter. Reactants and products are each at their lowest found, and apart, from runs that aren't among those timed here. Free molecules and solids were relaxed in rev-vdW-DF2 too, in cells and meshes of their own, and each method has one cutoff for them and the slab. Atoms count as bonded within 1.22 times the sum of their covalent radii plus 0.1 Å, and hollows of different stacking aren't told apart.", "search": "The learned potential PET-MAD began 32 scans, and refined the lowest, which it also tried at 24 other places. Another learned potential climbed from 32 copies of the lowest tops. DFT tried 4 of the lowest paths, and a lower one may exist. Moves between sites and conformers are taken to be faster than the step. One calculator jumped between all these structures, which is the likely cause of any warning on its trajectory's energy.", "known_errors": ["Against 15 barriers of small molecules on Ru, Rh, Ir and NiAl, derived from measurements (three are those of functionals that match molecular beams, one of them RPBE), the mean absolute error was 0.41 eV (46% of the mean size) in rev-vdW-DF2, 0.50 (55%) in r²SCAN+rVV10, 0.35 (39%) in optB88-vdW and 0.16 (18%) in RPBE. On average rev-vdW-DF2 put the 7 from the gas 0.56 eV (77%) too low, the 5 splittings on the surface 0.29 eV (31%) too low and the 3 recombinations 0.28 eV (22%) too high. In rev-vdW-DF2, 29 differences between them of over 0.2 eV (0.87 on average) were 58% off, and 86% had the right sign. So rev-vdW-DF2 missed our pass mark (0.2 eV and 25%, with differences under 50% off and 85% right in sign). RPBE met it. Trends between faces are barely tested. No measured case had a halogen, a precursor or a large ligand, or was on Mo or a silicide.", "In all 26 whole reactions that were checked against tabulated enthalpies (of metal halides, carbonyls and RuO₄), all four methods put the way from the gaseous precursor to the film too far uphill, by a mean 1.6 to 1.9 eV a molecule (47% to 57% of the mean size). Their spread doesn't show this error, and how it's shared among the steps is unknown.", "A random 162 steps were searched again on PET-MAD alone, about three times as hard and from another seed. In rev-vdW-DF2 its top was over 0.1 eV lower (about 14% of a typical barrier) in 24, and that much higher in 11. Only 10 of the lower ones were converged saddles that lead to the products, and those were at most 0.5 eV lower.", "As a test of the program alone, VASP made r²SCAN+rVV10 single points on the same structures for 1099 steps of smaller fragments without spin. Its barriers differed from our DFT code's by a mean 0.004 eV (0.6% of their mean size), and by at most 0.03."], "outcome": "The top is a saddle that was converged on DFT's forces, with a negative curvature along its mode. DFT relaxations from its two sides gave the structures before and after it. Those could stop at 0.05 eV/Å, so either may be a shelf and no true minimum.", "top_above_the_reactants_eV": {"rev-vdW-DF2": 0.16, "r²SCAN+rVV10": 0.24, "optB88-vdW": 0.14, "RPBE": 0.04, "range": "0.20 eV, 138% of their mean size (0.10 eV without RPBE)"}, "top_above_the_free_molecule_eV": {"rev-vdW-DF2": -1.66, "r²SCAN+rVV10": -1.83, "optB88-vdW": -1.72, "RPBE": 0.13, "range": "1.96 eV, 147% of their mean size (0.17 eV without RPBE)", "signs": "differ, but only by RPBE's"}, "reaction_energy_eV": {"rev-vdW-DF2": 0.2, "r²SCAN+rVV10": 0.27, "optB88-vdW": 0.25, "RPBE": -0.11, "range": "0.38 eV, 183% of their mean size (0.07 eV without RPBE)", "signs": "differ, but only by RPBE's"}, "rates": {"about": "By transition-state theory, at kT/h over the highest in free energy of the top and the two sides, with no tunnelling, diffusion or count of equivalent paths. Where two fragments meet, a constant is per site, and is to be multiplied by both coverages. The adsorbate's atoms vibrate harmonically on a rigid slab, with imaginary modes and those under 50 cm⁻¹ raised to that, which understates the entropy of what is loosely bound.", "°C": [200, 300, 400], "forward": {"rev-vdW-DF2_zero_point_change_to_the_top_eV": -0.02, "rev-vdW-DF2_prefactor_over_the_top_at_300_°C_per_s": "1.3e+13", "log10_rate_constant_per_s": {"rev-vdW-DF2": [11.6, 11.9, 12.1], "r²SCAN+rVV10": [10.8, 11.2, 11.5], "optB88-vdW": [11.8, 12.1, 12.2], "RPBE": [12.8, 12.9, 13.0], "range": [2.0, 1.7, 1.5], "range_without_RPBE": [1.0, 0.9, 0.7]}}, "backward": {"rev-vdW-DF2_zero_point_change_to_the_top_eV": 0.02, "rev-vdW-DF2_prefactor_over_the_top_at_300_°C_per_s": "7.0e+11", "log10_rate_constant_per_s": {"rev-vdW-DF2": [12.2, 12.1, 12.1], "r²SCAN+rVV10": [12.1, 12.0, 12.0], "optB88-vdW": [12.8, 12.6, 12.5], "RPBE": [10.1, 10.4, 10.6], "range": [2.7, 2.2, 1.9], "range_without_RPBE": [0.7, 0.6, 0.5]}}, "from_the_gas": {"about": "Of an ideal gas that is trapped at every collision, and then either leaves or takes this step, on 15 sites a nm².", "collisions_per_site_and_s_at_10_Pa": [6000.0, 5400.0, 5000.0], "log10_chance_per_collision": {"rev-vdW-DF2": [0.0, 0.0, 0.0], "r²SCAN+rVV10": [0.0, 0.0, 0.0], "optB88-vdW": [0.0, 0.0, 0.0], "RPBE": [-9.1, -8.7, -8.4], "range": [9.1, 8.7, 8.4], "range_without_RPBE": [0.0, 0.0, 0.0]}}}, "in_rev-vdW-DF2": {"apart": {"Al(Me-amd)Cl2*": "Al to 2 Al and 2 Rh; N to 1 Rh; N to 1 Al; Cl to 1 Al", "AlCl2*": "Al to 2 Al and 2 Rh; Cl to 1 Al", "Me-amd*": "N to 1 Al; N to 1 Rh"}, "along_the_path": {"before": {"eV_against_the_top_on_the_structures_mesh": -0.13, "parting_Al1–N12_Å": 2.11, "bonded": "Al to 2 Al and 1 Rh; N to 1 Rh; N to 1 Al"}, "top": {"eV_against_the_top_on_the_structures_mesh": 0.0, "parting_Al1–N12_Å": 2.88, "bonded": "Al to 1 Rh; N to 1 Rh; N to 1 Al"}, "after": {"eV_against_the_top_on_the_structures_mesh": -0.29, "parting_Al1–N12_Å": 4.61, "bonded": "Al to 2 Al and 2 Rh; N to 1 Rh; N to 1 Al; Cl to 1 Al"}}, "at_the_top": {"bonds_to_the_slab_Å": {"Al1–Rh(s)": [2.36], "N6–Rh(s)": [2.14], "N12–Al(s)": [1.96]}, "own_bonds_Å": {"C2–N6": 1.46, "N6–C7": 1.32, "C7–C8": 1.51, "C7–N12": 1.36, "N12–C13": 1.47, "Al1–Cl17": 2.15, "Al1–Cl18": 2.17}, "bader_charge_e": -0.2, "bader_charges_e": {"Al1": 2.06, "C2": 0.32, "N6": -1.09, "C7": 1.01, "C8": 0.01, "N12": -1.37, "C13": 0.3, "Cl17": -0.82, "Cl18": -0.82}, "work_function_eV": {"clean": 5.05, "with_it": 4.62}, "d_band_centre_of_the_bonded_atoms_when_clean_eV": -1.61, "largest_move_of_a_slab_atom_Å": 0.25, "wavenumbers_cm-1": "75i 21 42 54 88 94 97 104 111 127 153 168 214 223 234 250 276 318 370 447 459 487 526 555 621 809 953 1005 1023 1079 1089 1098 1120 1146 1335 1355 1373 1409 1410 1420 1425 1435 1443 1469 1515 2875 2878 2915 2935 2954 3001 3015 3031 3069", "structure_Å": "Al1 0.00 0.00 2.17; C2 3.38 -3.30 2.78; H3 4.39 -3.76 2.70; H4 3.09 -3.23 3.83; H5 2.67 -3.99 2.29; N6 3.34 -2.02 2.08; C7 3.25 -0.90 2.79; C8 3.53 -0.88 4.27; H9 4.16 -1.72 4.57; H10 2.60 -0.91 4.85; H11 4.06 0.04 4.53; N12 2.87 0.25 2.18; C13 2.98 1.52 2.91; H14 4.04 1.81 3.06; H15 2.47 1.49 3.88; H16 2.50 2.31 2.31; Cl17 -0.43 1.46 3.68; Cl18 0.14 -1.95 3.13; Rh(s) -0.02 0.32 -0.17; Rh(s) 3.44 -2.12 -0.06; Al(s) 2.55 0.33 0.25"}}, "notes": ["No barrier was sought between the gas and its adsorbed state.", "In rev-vdW-DF2, r²SCAN+rVV10, optB88-vdW the top lies below the reactants or the products, so the barrier is only the rise to the higher of those."], "notes_on_the_results": {"doubts": ["The minimum just after the top lies 0.30 eV below the products apart, so the way back from there is that much higher."]}, "run_times": ["a search for a fragment's poses with the learned potential PET-MAD (82 atoms): 693 s on 16 vCPUs (Intel Xeon).", "a search for a step's saddles with the learned potential PET-MAD (82 atoms): 1,362 s on 16 vCPUs (Intel Xeon).", "rev-vdW-DF2 search for a saddle and its ends in our DFT code, with the learned potential PET-MAD choosing the steps, 2 runs (82 atoms): 237 to 868 s each on 16 vCPUs (AMD EPYC, Intel Xeon).", "rev-vdW-DF2 relaxation of a slab in our DFT code (64 atoms): 21 s on 16 vCPUs (AMD EPYC).", "rev-vdW-DF2 single point on a slab in our DFT code, with a search for lower electronic states, 3 runs (64 to 82 atoms): 12 to 190 s each on 16 vCPUs (AMD EPYC).", "r²SCAN+rVV10 single point on a slab in our DFT code, with a search for lower electronic states, 2 runs (64 to 82 atoms): 72 to 119 s each on 16 vCPUs (AMD EPYC).", "optB88-vdW single point on a slab in our DFT code, with a search for lower electronic states, 2 runs (64 to 82 atoms): 21 to 38 s each on 16 vCPUs (AMD EPYC).", "RPBE single point on a slab in our DFT code, with a search for lower electronic states, 2 runs (64 to 82 atoms): 18 to 29 s each on 16 vCPUs (AMD EPYC).", "searches for saddles and their ends with a learned potential, and not DFT (82 atoms): 21 s on one shared H100.", "rev-vdW-DF2 force constants of an adsorbate by finite differences in our DFT code, 3 runs (82 atoms): 377 to 472 s each on 16 vCPUs (AMD EPYC)."]}